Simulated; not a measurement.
{"formula": "Cs2NiF6", "space_group": "Fm-3m", "property": "Seebeck coefficient against doping and temperature", "of": {"carriers": "holes"}, "method": {"name": "Boltzmann equation at a constant relaxation time, on HSE06's bands with spin–orbit coupling", "program": "The DFT code and BoltzTraP2 26.3.1", "known_error": "In our only tests with gaps over 1 eV in r²SCAN, on three oxides and TiCoSb, whose gaps reach 2.2 eV, it fell short of all 14 measured coefficients, typically by a third. Our tests had bands that were fitted to HSE06's levels at fewer k-points."}, "notes": ["Each mass is that of one parabolic band with as many holes and the same conductivity or Seebeck coefficient.", "While one sign of carrier conducts, the coefficient depends on how the relaxation time changes with energy, and not on its length. The second set of values has scattering in proportion to the density of states, which in doped crystals missed measurements by more, nearly always falling short, and sometimes had the wrong sign.", "Doping only moves the Fermi level in the static crystal's bands, which is crude at 10²¹ per cm³. Phonon drag and polarons are left out, and whether the crystal can be so doped or so heated isn't calculated.", "The remaining notes are on the crystal's structure and ground state.", "In a compound of low-spin Fe, Co or Ni without moments, the gap in r²SCAN+U can be too wide as well as too narrow."], "caution": "Some of these results are doubtful; see the notes after them.", "values": {"net_doping_per_cm3": [1e+18, 1e+19, 1e+20, 1e+21], "seebeck_coefficient_microvolt_per_K": {"300 K": [734, 536, 340, 160], "600 K": [841, 643, 445, 251], "900 K": [902, 704, 506, 310]}, "seebeck_coefficient_with_scattering_by_density_of_states_microvolt_per_K": {"300 K": [652, 453, 257, 77], "600 K": [767, 568, 370, 176], "900 K": [835, 636, 438, 242]}, "conductivity_over_relaxation_time_1e18_per_ohm_m_s": {"300 K": [0.0052, 0.052, 0.51, 4.2], "600 K": [0.0022, 0.022, 0.22, 2.0], "900 K": [0.0014, 0.014, 0.14, 1.3]}, "fermi_level_below_the_valence_band_top_eV": {"300 K": [-0.16, -0.1, -0.04, 0.03], "600 K": [-0.4, -0.28, -0.16, -0.04], "900 K": [-0.67, -0.49, -0.31, -0.13]}, "conductivity_mass_in_electron_masses": {"300 K": [5.4, 5.4, 5.6, 6.8], "600 K": [13, 13, 13, 14], "900 K": [21, 21, 21, 22]}, "seebeck_mass_in_electron_masses": {"300 K": [6.4, 6.4, 6.5, 6.7], "600 K": [7.4, 7.4, 7.4, 7.4], "900 K": [7.9, 7.9, 7.9, 7.9]}, "highest_power_factor_over_relaxation_time_1e10_W_per_m_K2_s": {"300 K": 11, "600 K": 13, "900 K": 12}, "doping_at_that_power_factor_per_cm3": {"300 K": 8e+20, "600 K": 1e+21, "900 K": 1e+21}, "seebeck_coefficient_at_that_power_factor_microvolt_per_K": {"300 K": 174, "600 K": 251, "900 K": 310}, "gap_of_these_bands_eV": 4.54}, "structure": {"cell": {"a": 8.896}, "sites": [["Cs", "8c", 0.25, 0.25, 0.25], ["Ni", "4a", 0, 0, 0], ["F", "24e", 0.2003, 0, 0]], "relaxed_in": "r²SCAN+U (U = 2.4 eV on Ni)", "starting_structure": "a calculated one from the Materials Project"}, "ground_state": {"method": "r²SCAN+U", "program": "dft", "energy_above_hull_meV_per_atom": 0, "magnetic_order": "none"}, "notes_on_the_results": {"notes": ["The holes are so heavy that they may hop rather than move in bands, which the calculation assumes.", "HSE06's levels were calculated at every k-point. A rough fit to them, from r²SCAN's bands, served only to choose the first of those k-points.", "The bands have a gap of 4.54 eV, against a gap of 2.50 eV in r²SCAN with spin–orbit coupling.", "Within 0.3 eV of their top, the valence bands have maxima at Γ (one valley, shared by 2 bands), at Γ (one valley, 0.17 eV lower) and at Γ (one valley, shared by 2 bands, 0.18 eV lower).", "The sums count the calculated bands' states within 1.2 eV of the band edges, with BoltzTraP2's limit on the Fermi function's argument (fd._FD_XMAX) set to 60. For the second set, our script finds the mean squared velocity at each energy in bins of 0.005 meV, on up to eight randomly shifted k-meshes.", "BoltzTraP2 interpolated the bands from 18 k-points that symmetry leaves distinct, and misses further points near the edges by about 2 meV. As a check, the sums were repeated with those further points in the interpolation, with other random shifts. That changes the given tables of Seebeck coefficients and conductivities by 6% or less, with a coefficient's size taken as at least 86 μV/K and at most 500.", "The highest power factor is sought among the dopings of 10¹⁷ to 10²¹ per cm³ that give the coefficient the carriers' own sign, and leave the Fermi level within 0.5 eV of the gap. At 600 and 900 K it is still rising at one of those limits."]}, "run_times": {"this_property": ["r²SCAN single point, 2 runs (9 atoms): 7 s (4×4×4 k-mesh) and 8 s (6×6×6 k-mesh) on 4 vCPUs (AMD EPYC).", "r²SCAN single point with band energies, 3 runs (9 atoms, 4×4×4 k-mesh): from 6 s (bands at 32 k-points) to 9 s (bands at 12 k-points) on 4 vCPUs (AMD EPYC), summing to 22 s.", "r²SCAN+SOC single point with band energies, 4 runs (9 atoms, 4×4×4 k-mesh): from 10 s (bands at 2 k-points) to 15 s (bands at 16 k-points) on 4 vCPUs (AMD EPYC), summing to 47 s.", "r²SCAN+SOC single point with band energies (9 atoms, 4×4×4 k-mesh, bands at 40 k-points): 10 s on 16 vCPUs (AMD EPYC).", "Gaussian-process model of a hybrid's correction to the bands, 4 runs: 1 s each on 4 vCPUs (AMD EPYC), summing to 4 s.", "HSE06+SOC single point with band energies, 2 runs (9 atoms, 3×3×3 k-mesh, light settings): 29 s (bands at 4 k-points) and 53 s (bands at 12 k-points) on 16 vCPUs (AMD EPYC).", "HSE06+SOC single point with band energies (9 atoms, 3×3×3 k-mesh, bands at 60 k-points, light settings): 8.8 min on 16 vCPUs (Intel Xeon).", "BoltzTraP2, band interpolation and Boltzmann transport, 2 runs (9 atoms, 14 bands): 24 s (18 irreducible k-points) and 25 s (58 irreducible k-points) on 4 vCPUs (AMD EPYC).", "BoltzTraP2, band interpolation and search for valleys (9 atoms, 14 bands, 18 irreducible k-points): 3 s on 4 vCPUs (AMD EPYC).", "Together these used 2.9 vCPU-hours."]}}